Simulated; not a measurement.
{"formula": "Ni2MnGa", "space_group": "C2/m", "property": "relaxed structure and formation energy", "method": {"name": "r²SCAN", "program": "dft", "known_error": "On magnetic metals in our tests, it missed measured formation enthalpies by 0.08 eV per atom and volumes by 2% on average. Its competing phases and elements may have used one too. Put on one zero, their energies agreed within 0.13 meV per atom in nine of ten, but about one magnetic run in fifty ended in another state."}, "notes": ["The hull is built from a list of measured and predicted phases of these elements, in the same method. Most of those were relaxed by a learned potential and then loosely by DFT, which in a few left the potential's cell as it was.", "In our tests the cohesive energies of 22 transition metals missed by 0.4 eV per atom on average, and a compound carries its elements' errors in proportion.", "The states at the Fermi level are averaged over about 0.1 eV.", "A label such as Ni1 counts that element's sites, in the structure's order.", "r²SCAN can give a metal moments that are too large, or that the real one lacks, and can choose the wrong order."], "values": {"formation_energy_eV_per_atom": -0.387, "energy_above_hull_meV_per_atom": 0, "cohesive_energy_eV_per_atom": 4.23, "band_gap_eV": 0.0, "states_at_fermi_level_per_eV_per_atom": 0.33, "unenhanced_sommerfeld_coefficient_mJ_per_K2_per_mol_of_atoms": 0.77, "density_g_per_cm3": 8.4, "volume_Å3_per_atom": 11.97, "magnetic_order": "ferromagnetic", "kind_of_order_is_decided_in_this_method": true, "net_moment_μB_per_formula_unit": 4.59, "dimensions_of_bonding": 3, "is_polar": false, "nearest_neighbours_Å": {"Ni–Ga": 2.48, "Ni–Mn": 2.48}, "neighbours": {"Ni1, Ni2 and Ni3": "4 Mn at 2.48 to 2.53 Å, 4 Ga at 2.48 to 2.53 Å and 4 Ni at 2.72 to 2.85 Å", "Mn1, Mn2 and Mn3": "8 Ni at 2.48 to 2.53 Å and 4 Ga at 2.73 to 2.87 Å", "Ga1, Ga2 and Ga3": "8 Ni at 2.48 to 2.53 Å and 4 Mn at 2.73 to 2.87 Å"}, "shortest_distances_of_other_pairs_Å": {"Mn–Mn": 3.87, "Ga–Ga": 3.88}, "lowest_mixture_of_other_formulas": [{"formula": "Mn3Ni9Ga4", "space_group": "P4/mmm", "share_of_atoms": 0.667, "formation_energy_eV_per_atom": -0.354, "structure_is_from": "the Materials Project"}, {"formula": "MnNiGa", "space_group": "P6_3/mmc", "share_of_atoms": 0.25, "formation_energy_eV_per_atom": -0.367, "structure_is_from": "the Materials Project"}, {"formula": "MnNi", "space_group": "Pm-3m", "share_of_atoms": 0.083, "formation_energy_eV_per_atom": -0.292, "structure_is_from": "the Materials Project"}], "energy_above_that_mixture_meV_per_atom": -35}, "measured": ["Measured on Ni2MnGa (phase not stated): band gap 0 eV (metallic, no gap).", "Measured on Ni2MnGa (L2_1, Fm-3m): density 8.22 g/cm³ (single crystal, X-ray density from cell with a = 5.805 A, X-ray diffraction).", "Measured on Ni2MnGa (Fm-3m): density 8.13 g/cm³ (single crystal).", "Measured on Ni2MnGa (L21, Fm-3m): density 8.09 g/cm³ (powder, X-ray density from cell 5.835 A, X-ray diffraction).", "Measured on Ni2MnGa (Fm-3m): formation enthalpy -119.2 kJ/mol (298 K, direct reaction calorimetry).", "Measured on Ni2MnGa (phase not stated): saturation moment per atom 1.04 μB (ground-state moment).", "Measured on Ni2MnGa (Fm-3m): saturation moment per atom 1.04 μB.", "Measured on Ni2MnGa (Fm-3m): saturation moment per atom 1.05 μB."], "structure": {"cell": {"a": 21.205, "b": 5.497, "c": 4.191, "beta": 101.51}, "sites": [["Ni", "4g", 0, 0.2498, 0], ["Ni", "8j", 0.1002, 0.2501, 0.6744], ["Ni", "8j", 0.1997, 0.2499, 0.2414], ["Mn", "2c", 0, 0, 0.5], ["Mn", "4i", 0.2003, 0, 0.738], ["Mn", "4i", 0.4003, 0, 0.8329], ["Ga", "2d", 0, 0.5, 0.5], ["Ga", "4i", 0.1, 0, 0.1674], ["Ga", "4i", 0.3001, 0, 0.2623]], "relaxed_in": "r²SCAN", "before_relaxation": {"source": "a calculated one from the Open Quantum Materials Database", "space_group": "C2/m", "cell": {"a": 21.244, "b": 5.576, "c": 4.199, "beta": 101.04}, "sites": [["Ni", "4g", 0, 0.2499, 0], ["Ni", "8j", 0.0999, 0.2501, 0.6573], ["Ni", "8j", 0.1998, 0.2498, 0.2446], ["Mn", "2c", 0, 0, 0.5], ["Mn", "4i", 0.2001, 0, 0.7387], ["Mn", "4i", 0.4, 0, 0.8497], ["Ga", "2d", 0, 0.5, 0.5], ["Ga", "4i", 0.1001, 0, 0.1524], ["Ga", "4i", 0.3003, 0, 0.26]]}}, "notes_on_the_results": {"notes": ["DFT reaches this structure both by itself and after a learned potential has taken the relaxation's first steps. No distortion of lower symmetry was looked for, except any that an order of spins or orbitals brings, so the crystal may be unstable against one.", "The formation energy is relative to ferromagnetic fcc Ni, antiferromagnetic δ-Mn (lower in r²SCAN than its usual form) and α-Ga.", "Another structure of this formula, one from the Materials Project in space group I4/mmm, lies 3 meV per atom below the crystal, which counts as a tie, and has nearly the same volume."]}, "run_times": {"relaxation_and_ground_state": ["r²SCAN single point, 2 runs (20 atoms, spin-polarised): 33 s (40 k-points) and 38 s (42 k-points) on 4 vCPUs (AMD EPYC).", "r²SCAN single point, 33 runs (spin-polarised): from 20 s (20 atoms, 196 k-points, light settings) to 3.2 min (80 atoms, 60 k-points, light settings) on 16 vCPUs (AMD EPYC), summing to 32 min.", "r²SCAN relaxation, 5 runs (spin-polarised): from 24 s (20 atoms, 60 k-points, 5 steps) to 6.2 min (40 atoms, 80 k-points, 12 steps) on 16 vCPUs (AMD EPYC), summing to 12 min.", "r²SCAN single point (20 atoms, 200 k-points, spin-polarised, light settings): 1.7 min on 16 vCPUs (AMD EPYC).", "r²SCAN single point with band energies, 2 runs (20 atoms, 384 k-points, bands at 134 k-points, spin-polarised): 56 s to 1.7 min each on 16 vCPUs (AMD EPYC).", "Together these used 13 vCPU-hours."]}}